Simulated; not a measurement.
{"formula": "CoZrSbO6", "space_group": "P4_2nm", "property": "infrared spectrum", "method": {"name": "r²SCAN+U (U = 2.3 eV on Co), from the harmonic vibrations at Γ and the Born charges, with those charges from Berry phases, and with the electronic permittivity in HSE06", "program": "dft", "known_error": "In our tests of r²SCAN on 200 measured infrared and Raman lines of 41 crystals, half of the frequencies were within 1.6% and nine in ten within 7%, soft ones worst, but no intensity was compared with a measurement; none of those tests was on a magnet."}, "notes": ["In our tests HSE06's electronic permittivity was 5% below the measured one in MnO, and 7 to 25% below PBEsol+U's in four oxides.", "By symmetry, the optical modes are 3B1 + 9B2, seen in Raman spectra alone; 8A1 + 14E, seen in both Raman and infrared spectra; and 3A2, seen in neither.", "Only a few kinds of bond are examined in naming a mode's motion, so it may also stretch others.", "The magnetic order has less symmetry than the atoms, and the modes are averaged over its domains, so any splitting that it causes is left out.", "The lines are at their harmonic, transverse frequencies. Stability away from Γ wasn't calculated. Intensities are areas, averaged over directions and for a mole of the formula as it's written. A relative one has the largest as 100, and is null where symmetry forbids the line. Brackets give the direction of the field that is absorbed. Only the main shares of the kinetic energy are given.", "The values leave out spin–orbit coupling.", "The remaining notes are on the crystal's structure and ground state.", "In our tests on oxides, the gap in r²SCAN with a U missed measured ones by 0.5 eV on average, and was about as often too wide as too narrow.", "r²SCAN+U can choose the wrong magnetic order, or give one to a crystal that really has none."], "values": {"infrared_active_lines": 22, "strongest_line_cm-1": 380, "its_intensity_km_per_mol": 2699, "total_intensity_km_per_mol": 11031, "highest_polar_longitudinal_frequency_cm-1": 785, "lines": [{"frequency_cm-1": 82, "symmetry": "E (⊥ c)", "relative_intensity": 8, "raman_active": true, "kinetic_energy": "Zr 65%, Sb 20%"}, {"frequency_cm-1": 122, "symmetry": "B1", "relative_intensity": null, "raman_active": true, "kinetic_energy": "O 100%"}, {"frequency_cm-1": 125, "symmetry": "E (⊥ c)", "relative_intensity": 15, "raman_active": true, "kinetic_energy": "Co 47%, Sb 39%"}, {"frequency_cm-1": 148, "symmetry": "B2", "relative_intensity": null, "raman_active": true, "kinetic_energy": "Sb 37%, Zr 34%, Co 23%"}, {"frequency_cm-1": 185, "symmetry": "E (⊥ c)", "relative_intensity": 40, "raman_active": true, "kinetic_energy": "O 45%, Zr 27%, Co 20%"}, {"frequency_cm-1": 189, "symmetry": "A2", "relative_intensity": null, "raman_active": false, "kinetic_energy": "O 100%"}, {"frequency_cm-1": 216, "symmetry": "E (⊥ c)", "relative_intensity": 23, "raman_active": true, "kinetic_energy": "Co 63%, Zr 17%, O 16%"}, {"frequency_cm-1": 240, "symmetry": "B2", "relative_intensity": null, "raman_active": true, "kinetic_energy": "Zr 40%, Sb 39%, O 20%"}, {"frequency_cm-1": 247, "symmetry": "A2", "relative_intensity": null, "raman_active": false, "kinetic_energy": "O 100%"}, {"frequency_cm-1": 255, "symmetry": "E (⊥ c)", "relative_intensity": 35, "raman_active": true, "kinetic_energy": "O 60%"}, {"frequency_cm-1": 268, "symmetry": "E (⊥ c)", "relative_intensity": 0, "raman_active": true, "kinetic_energy": "O 43%, Sb 30%, Zr 22%"}, {"frequency_cm-1": 270, "symmetry": "A1 (∥ c)", "relative_intensity": 13, "raman_active": true, "kinetic_energy": "Zr 71%, Sb 21%"}, {"frequency_cm-1": 281, "symmetry": "B2", "relative_intensity": null, "raman_active": true, "kinetic_energy": "Co 66%"}, {"frequency_cm-1": 291, "symmetry": "E (⊥ c)", "relative_intensity": 9, "raman_active": true, "kinetic_energy": "O 78%"}, {"frequency_cm-1": 293, "symmetry": "A1 (∥ c)", "relative_intensity": 11, "raman_active": true, "kinetic_energy": "Co 82%", "motion": "stretches Co–O"}, {"frequency_cm-1": 311, "symmetry": "E (⊥ c)", "relative_intensity": 8, "raman_active": true, "kinetic_energy": "O 46%, Sb 29%"}, {"frequency_cm-1": 326, "symmetry": "B1", "relative_intensity": null, "raman_active": true, "kinetic_energy": "O 100%"}, {"frequency_cm-1": 374, "symmetry": "B1", "relative_intensity": null, "raman_active": true, "kinetic_energy": "O 100%"}, {"frequency_cm-1": 380, "symmetry": "A1 (∥ c)", "relative_intensity": 100, "raman_active": true, "kinetic_energy": "O 68%, Sb 30%"}, {"frequency_cm-1": 402, "symmetry": "A2", "relative_intensity": null, "raman_active": false, "kinetic_energy": "O 100%"}, {"frequency_cm-1": 409, "symmetry": "E (⊥ c)", "relative_intensity": 0, "raman_active": true, "kinetic_energy": "O 91%", "motion": "stretches Co–O"}, {"frequency_cm-1": 435, "symmetry": "E (⊥ c)", "relative_intensity": 0, "raman_active": true, "kinetic_energy": "O 91%", "motion": "stretches Co–O"}, {"frequency_cm-1": 454, "symmetry": "E (⊥ c)", "relative_intensity": 53, "raman_active": true, "kinetic_energy": "O 96%", "motion": "stretches Co–O"}, {"frequency_cm-1": 479, "symmetry": "B2", "relative_intensity": null, "raman_active": true, "kinetic_energy": "O 95%", "motion": "stretches Co–O"}, {"frequency_cm-1": 494, "symmetry": "A1 (∥ c)", "relative_intensity": 2, "raman_active": true, "kinetic_energy": "O 97%", "motion": "stretches Co–O"}, {"frequency_cm-1": 500, "symmetry": "B2", "relative_intensity": null, "raman_active": true, "kinetic_energy": "O 97%", "motion": "stretches Co–O"}, {"frequency_cm-1": 502, "symmetry": "E (⊥ c)", "relative_intensity": 0, "raman_active": true, "kinetic_energy": "O 98%", "motion": "stretches Sb–O"}, {"frequency_cm-1": 538, "symmetry": "A1 (∥ c)", "relative_intensity": 3, "raman_active": true, "kinetic_energy": "O 99%", "motion": "stretches Sb–O"}, {"frequency_cm-1": 565, "symmetry": "E (⊥ c)", "relative_intensity": 32, "raman_active": true, "kinetic_energy": "O 94%", "motion": "stretches Sb–O"}, {"frequency_cm-1": 593, "symmetry": "A1 (∥ c)", "relative_intensity": 0, "raman_active": true, "kinetic_energy": "O 100%"}, {"frequency_cm-1": 621, "symmetry": "B2", "relative_intensity": null, "raman_active": true, "kinetic_energy": "O 87%"}, {"frequency_cm-1": 631, "symmetry": "E (⊥ c)", "relative_intensity": 53, "raman_active": true, "kinetic_energy": "O 95%", "motion": "stretches Sb–O"}, {"frequency_cm-1": 647, "symmetry": "B2", "relative_intensity": null, "raman_active": true, "kinetic_energy": "O 85%"}, {"frequency_cm-1": 677, "symmetry": "B2", "relative_intensity": null, "raman_active": true, "kinetic_energy": "O 97%", "motion": "stretches Sb–O"}, {"frequency_cm-1": 683, "symmetry": "A1 (∥ c)", "relative_intensity": 0, "raman_active": true, "kinetic_energy": "O 99%", "motion": "stretches Sb–O"}, {"frequency_cm-1": 777, "symmetry": "A1 (∥ c)", "relative_intensity": 1, "raman_active": true, "kinetic_energy": "O 99%", "motion": "stretches Sb–O"}, {"frequency_cm-1": 796, "symmetry": "B2", "relative_intensity": null, "raman_active": true, "kinetic_energy": "O 98%", "motion": "stretches Sb–O"}]}, "structure": {"cell": {"a": 4.704, "c": 9.405}, "sites": [["Co", "2a", 0, 0, 0], ["Zr", "2a", 0, 0, 0.3307], ["Sb", "2a", 0, 0, 0.6681], ["O", "4c", 0.1878, 0.1878, 0.832], ["O", "4c", 0.2008, 0.2008, 0.5089], ["O", "4c", 0.2029, 0.2029, 0.1654]], "relaxed_in": "r²SCAN+U (U = 2.3 eV on Co)", "starting_structure": "a calculated one from the Alexandria database"}, "ground_state": {"method": "r²SCAN+U", "program": "dft", "energy_above_hull_meV_per_atom": 79, "magnetic_order": "antiferromagnetic", "kind_of_order_is_decided_in_this_method": false}, "notes_on_the_results": {"notes": ["The Born charges, as means over directions and each element's atoms, are 4.04 for Co, 5.92 for Zr, 5.47 for Sb and −2.57 for O. A line's dipole needn't follow from the mean Born charges, since their principal values run from 2.92 to 5.13 for Co and from −4.11 to −1.28 for O."]}, "run_times": {"this_property": ["r²SCAN+U finite-difference Γ-point phonons with their ground state (36 atoms, 32 k-points, spin-polarised): 1.7 h on 16 vCPUs (Intel Xeon).", "r²SCAN+U single point with Berry-phase polarisation, 55 runs (36 atoms, 54 k-points, spin-polarised): 54 s to 2.7 min each on 16 vCPUs, summing to 1.7 h.", "HSE06 single point (36 atoms, 12 k-points, spin-polarised): 13 min on 16 vCPUs (Intel Xeon).", "HSE06 DFPT permittivity and Born charges with their ground state (36 atoms, 12 k-points, further k-points of its own for the field's response, spin-polarised): 18 min on 32 vCPUs (Intel Xeon).", "Together these used 67 vCPU-hours."]}}